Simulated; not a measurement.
{"material": "amorphous Al₂O₃ on 4H-SiC", "family": "amorphous insulators on GaN and silicon carbide", "design": {"channel": "4H-SiC", "host": "Al", "guest": null, "share": 0.5, "nitrogen": 0}, "what": "band alignment of amorphous Al₂O₃ on 4H-SiC(0001)", "method": "The line-up is the mean of 10 stacks in r²SCAN, and the insulator's edges are the median of 6 vibrating cells in dielectric-dependent PBE0. All were quenched with the learned potential PET-MAD. The channel's edges are HSE06's, with spin–orbit coupling. The code is our DFT code, but for the channel's lattice and spin–orbit shift and the permittivity, which are VASP's. The interfaces are abrupt, with no interlayer. A stack has a gap if r²SCAN gives it over 0.3 eV at its one k-point. The others are averaged in, and the barriers are unsound if they are the majority. VASP is version 6.6.1, in our patched build r9 for the channel, and our patched build r10 for the permittivity. Stacks and cells of the glass are tested by their structures, with limits of our own, and those that fail are left out of the means. A stack fails if no chain of bonds leads through its insulator, if it holds a molecule of N₂, or if it partly crystallised. A cell of the glass fails for either of the last two reasons, and also counts as partly crystallised if neighbouring cations' bond-order vectors q₆ overlap by over 0.5 on average. One with a bond between two anions is also run in r²SCAN on 2×2×2 k-points, and fails unless it has a gap of at least 0.5 eV there. Any that fail several tests are counted under only one. The method's own check against measurements was made without these tests. PET-MAD gives forces in two ways, as the gradient of its energy and by a quicker direct prediction, which needn't agree with it. The glass alone was quenched with the gradient. The stacks, and the glasses in the method's own check against measurements, were quenched with the direct forces. On average, the middles of the stacks' films are 88% as dense as the glass. The optical permittivity is from r²SCAN in VASP.", "check_against_measurements": {"summary": "Barriers for holes were compared with 18 photoemission values from three groups, mostly of simple oxides on GaN. A change of insulator within one group's values was 0.63 eV off, against 1.03 eV for predicting no change, but among the metal oxides alone it was hardly better than predicting no change. Barriers for electrons failed the same check (1.6 eV off, no better than no change), and oxynitrides, the interface's own dipole and the other properties are unchecked.", "properties": {"barrier for holes": {"bar": "missed, with an error in a change of 0.63 eV, where 0.5 was allowed and predicting no change gives 1.03", "least_change_taken_as_resolved": "0.65 eV"}}, "failed": {"barrier for electrons": "an error in a change of 1.63 eV, against a bar of 0.50 and 1.60 for predicting no change"}}, "known_limit": "Against 12 measured cases on GaN and SiC, ten of this method's conduction edges were within about 0.8 eV, as often high as low. MgO's was about 3 eV too low, and that of an oxide of Al and Ti 1.5 eV too high. So a change in the barrier for electrons between insulators was no better than predicting none.", "caveats": ["By our own rule, a cell is partly crystallised if its cations' strongest Bragg peak is over half a perfect crystal's. Glassy ones have 0.15 to 0.4 of it, and some lie between.", "The hybrid's gaps of these glasses can miss those of real films by about 2 eV either way. Silica's is 9.9 eV against a measured 8.9 (Afanas'ev and Stesmans, 2000), and MgO's barriers on GaN are 2.3 eV for holes and 0.1 for electrons, against a measured 1.2 and 2.8 (Supardan and colleagues, 2019)."], "against_photoemission": "In this design's mean, the insulator's conduction edge over the channel's valence edge is 1.27 eV below one group's measured value, and the barrier for holes is 1.07 eV above one group's measured value.", "percent_of_stacks_with_a_gap": 100.0, "channel_gap_ev": 3.137, "values": {"electron_barrier_ev": null, "hole_barrier_ev": null, "insulator_gap_ev": 7.017, "density_g_cm3": 3.015, "optical_permittivity": 2.713}, "standard_errors_of_sampling": {"electron_barrier_ev": 0.152, "hole_barrier_ev": 0.171, "insulator_gap_ev": 0.082, "density_g_cm3": 0.067, "optical_permittivity": 0.039}, "tests_of_the_structures": {"stacks": {"calculated": 10, "passed": 10}, "cells_of_the_glass": {"calculated": 6, "passed": 6}}, "definitions": "The barrier for holes is the channel's valence edge less the insulator's, and that for electrons is the insulator's conduction edge less the channel's. By our own rule, the glass's valence edge passes over one filled level for every 20 anions, which in oxides usually puts it 0.2 to 0.7 eV under the highest, and with nitrogen can put it further. Its conduction edge passes over up to as many empty levels that are spread over fewer than ten atoms.", "notes_on_the_results": {"why_null": "The main method's barriers for electrons are left null, as their mean misses the measurements on this pair by over 1 eV. The main method's barriers for holes are left null, as their mean misses the measurements on this pair by over 1 eV."}, "run_times": ["r²SCAN and HSE06 on the channel's crystal in our DFT code (8 atoms): 8 s on 16 vCPUs (Intel Xeon).", "melt and quench of the insulator on the channel with PET-MAD, 10 runs (295 atoms): 689 to 2,245 s each on 16 vCPUs (AMD EPYC, Intel Xeon).", "r²SCAN relaxation of the stack in our DFT code, 10 runs (391 atoms): 114 to 280 s each on 16 vCPUs (AMD EPYC, Intel Xeon).", "melt, quench and vibrations of the glass with PET-MAD, on its energy's gradient, 6 runs (125 atoms): 4,815 to 4,886 s each on 4 vCPUs (AMD EPYC).", "r²SCAN relaxation of the glass in our DFT code, 6 runs (125 atoms): 53 to 286 s each on 16 vCPUs (AMD EPYC).", "levels of the glass in our DFT code, once with HSE06 and twice with dielectric-dependent PBE0, 6 runs (125 atoms): 140 to 307 s each on 16 vCPUs (AMD EPYC, Intel Xeon)."]}